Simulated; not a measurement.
{"formula": "Ti2Co3Zn2", "space_group": "R-3m", "property": "magnetic moments under pressure", "method": {"name": "r²SCAN, from cells of slightly less and more volume with the shape and atoms relaxed, at 0 K", "program": "dft", "known_error": "In our tests of r²SCAN on three strongly magnetic metals, the net moment's fall with pressure was within 12% of the measured one in two of them, but three times too small in YFe₂, and in 29 crystals whose d ln m/d ln V was 1 or more, another meta-GGA found no magnetic order in half, and typically differed by a factor of two in the rest."}, "notes": ["The remaining notes are on the crystal's structure and ground state.", "r²SCAN puts the magnetic metals Cr, Fe and Co too low in energy beside many of their compounds, so one that has been made can seem unstable, most of all where that element is among its competing phases.", "r²SCAN can give a metal moments that are too large, or that the real one lacks, and can choose the wrong order."], "structure": {"cell": {"a": 4.128, "c": 18.911}, "sites": [["Ti", "6c", 0, 0, 0.3862], ["Co", "3a", 0, 0, 0], ["Co", "6c", 0, 0, 0.2581], ["Zn", "6c", 0, 0, 0.1318]], "relaxed_in": "r²SCAN", "starting_structure": "a calculated one from the Alexandria database"}, "values": {"log_moment_slope_with_log_volume": 4.93, "hydrostatic_bulk_modulus_GPa": 125}, "ground_state": {"method": "r²SCAN", "program": "dft", "energy_above_hull_meV_per_atom": 116, "magnetic_order": "antiferromagnetic"}, "notes_on_the_results": {"notes": ["With 2% less and more volume (steps of 0.02 in ln V), and the shape and atoms relaxed, in the same magnetic order, the pressure changes by +2.63 and −2.36 GPa, which is a bulk modulus of 125 GPa. Each 1% of volume changes a by 0.34% and c by 0.33%.", "The integral of the spin density's size, which is 0.60 μB per atom, changes by −10.11% when squeezed and by +9.60% when stretched, so d ln m/d ln V is 4.93."]}, "run_times": {"this_property": ["r²SCAN relaxation in a fixed cell, 5 runs (14 atoms, 675 k-points, spin-polarised): from 16 s (2 steps) to 24 s (4 steps) on 16 vCPUs, summing to 1.7 min."]}}